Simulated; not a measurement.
{"formula": "CaMn3V4O12", "space_group": "C2/m", "property": "Bader charges", "method": {"name": "r²SCAN+U (U = 1.7 eV on Mn and 1 eV on V), with Bader's analysis of the density", "program": "our DFT code", "known_error": "In our tests on over 100 crystals, our DFT code's and VASP's mean charges of an element differed by 0.01 e in the median, and by about 0.3 e at most, in perchlorates, where our DFT code's match a calculation with all the electrons."}, "notes": ["Sites are numbered by element in the order of the structure's list, and are given only where an element's atoms differ by 0.05 e or more.", "A Bader charge is not an oxidation state: in a salt it's usually smaller, and in an alloy it also counts how the atoms share the space.", "Our own script averages the atoms' charges, and gives any maximum of the density on a bond between two like atoms of a non-metal or metalloid to those atoms.", "Electrons between the atoms, as in an electride, count as an atom's unless the density has a maximum there.", "The remaining notes are on the crystal's structure and ground state.", "r²SCAN+U can choose the wrong magnetic order, or give one to a crystal that really has none.", "With a U, an order of the d orbitals can distort a crystal far more than it really does."], "caution": "The crystal's structure or ground state is in some doubt; see the notes after the results.", "values": {"mean_charges_e": {"Ca": 1.62, "Mn": 1.74, "V": 2.08, "O": -1.26}, "charges_of_unlike_sites_e": {"Mn1": 1.7, "Mn2": 1.74, "Mn3": 1.77, "V1": 2.13, "V2": 2.03}, "mean_basin_volumes_Å3": {"Ca": 11.2, "Mn": 9.1, "V": 7.1, "O": 11.3}}, "structure": {"cell": {"a": 10.417, "b": 7.455, "c": 7.36, "beta": 134.71}, "sites": [["Ca", "2a", 0, 0, 0], ["Mn", "2b", 0, 0.5, 0], ["Mn", "2c", 0, 0, 0.5], ["Mn", "2d", 0, 0.5, 0.5], ["V", "4e", 0.25, 0.25, 0], ["V", "4f", 0.25, 0.25, 0.5], ["O", "4i", 0.3083, 0, 0.129], ["O", "4i", 0.3106, 0, 0.4937], ["O", "8j", 0.0026, 0.1786, 0.3067], ["O", "8j", 0.1824, 0.3032, 0.1745]], "relaxed_in": "r²SCAN+U (U = 1.7 eV on Mn and 1 eV on V)", "starting_structure": "a calculated one from the Materials Project"}, "ground_state": {"method": "r²SCAN+U", "program": "our DFT code", "energy_above_hull_meV_per_atom": 25, "magnetic_order": "ferromagnetic", "kind_of_order_is_decided_in_this_method": false}, "notes_on_the_results": {"notes": ["The remaining notes are on the crystal's structure and ground state.", "The crystal's relaxation began in space group Im-3 with 20 atoms in the primitive cell, and didn't keep that symmetry.", "The crystal comes out as a metal with its U, which suits insulators: a U favours moments, and an order of charges or orbitals that would open a gap can be missed."]}, "run_times": {"this_property": ["Our DFT code, r²SCAN+U single point with Bader charges (20 atoms, 480 k-points, spin-polarised): 84 s on 16 vCPUs (AMD EPYC)."]}}